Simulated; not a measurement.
{"formula": "AuCrTe4", "space_group": "P2/m", "property": "core-level shift in X-ray photoemission", "of": {"line": "Au 4f", "reference": "gold, in space group 225"}, "method": {"name": "r²SCAN without spin–orbit coupling, with a core electron lifted to the Fermi level on one atom in a supercell of 48 atoms, and the valence electrons relaxed (ΔSCF). Our own script subtracts the reference crystal's result", "program": "VASP 6.6.1", "known_error": "Our only tests on magnets were ten lines of Fe, Co, Ni, NiO, Co₃Sn₂S₂, CuBi₂O₄ and VN (to which r²SCAN gives moments), of which divalent Cu's lay 1.5 eV below the measured one, and the others from 0.7 below to 0.4 above, while in ionic oxides without moments most lines were about 1 eV too high."}, "notes": ["A positive shift is a higher binding energy than the reference's. The initial-state part is from the level's depth in the ground state, and the screening part is positive where the hole is screened less well than in the reference. Satellites, vibrations and surfaces are left out.", "The level's depth is from the crystal's own cell, and the screening part from two runs of the supercell with the same settings, with the hole and without. There the hole's atom is a species of its own, and the others may have softer PAW files.", "The reference was calculated at its measured structure.", "The remaining notes are on the crystal's structure and ground state.", "r²SCAN+rVV10 can give a metal moments that are too large, or that the real one lacks, and can choose the wrong order."], "caution": "The crystal's structure or ground state is in some doubt; see the notes after the results.", "structure": {"cell": {"a": 5.534, "b": 4.027, "c": 7.456, "beta": 91.05}, "sites": [["Au", "1a", 0, 0, 0], ["Cr", "1f", 0, 0.5, 0.5], ["Te", "2m", 0.2974, 0, 0.3801], ["Te", "2n", 0.2231, 0.5, 0.8299]], "relaxed_in": "r²SCAN+rVV10", "starting_structure": "a calculated one from the Materials Project"}, "values": {"binding_energy_from_the_fermi_level_eV": 84.83, "binding_energy_shift_eV": 0.83, "initial_state_part_eV": 0.95, "screening_part_eV": -0.12, "counted_from": "the Fermi level", "reference_counted_from": "the Fermi level"}, "ground_state": {"method": "r²SCAN+rVV10", "program": "our DFT code", "energy_above_hull_meV_per_atom": 0, "magnetic_order": "antiferromagnetic"}, "notes_on_the_results": {"notes": ["The spins were started in the crystal's antiferromagnetic order. The reference, gold, is calculated with no moments allowed, so any shift includes what the moments themselves do.", "The remaining notes are on the crystal's structure and ground state.", "The ground state's bands, in r²SCAN+rVV10, touch or overlap only slightly, and that functional can close a real gap.", "Spin–orbit coupling takes the ground state's density of states at the Fermi level from 0.07 to 0.09 per eV per atom."]}, "run_times": {"this_property": ["VASP, r²SCAN ground state with its core levels, 2 runs: 14 s (1 atom, 23×23×23 k-mesh) and 12 min (12 atoms, 294 k-points, spin-polarised) on 16 vCPUs (AMD EPYC).", "VASP, r²SCAN ΔSCF core-level binding energy from a ground state and a core-hole run, 2 runs: 2.1 min (27 atoms, 4×4×4 k-mesh) and 32 min (48 atoms, 24 k-points, spin-polarised) on 16 vCPUs.", "Together these used 12 vCPU-hours.", "Its runs, timed or not, include those on its reference."]}}